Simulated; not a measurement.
{"material": "amorphous SiO₂/largely crystalline HfO₂ with an oxide layer of 75% Ce and 25% Ta", "family": "dipole layers between amorphous silica and largely crystalline hafnia", "design": {"dopant": "Ce", "codopant": "Ta", "share": 25}, "added_cations_1e14_per_cm2": {"Ce": 5.44, "Ta": 1.81}, "method": "Learned potentials made this structure. NEP89 quenched the two films, and PET-MAD relaxed them, and then, with every mass set to 25 u, melted the middle of the stack at 5000 K, held it at 3200 K for 4.5 ps, cooled it to 1400 K in 9 ps and then to 100 K, and relaxed it. r²SCAN at 500 eV (PAW, Γ point, dipole correction) then relaxed it for up to 12 steps, towards 0.12 eV/Å. Atoms tagged 0 stayed where the potentials put them, and those tagged 2 moved as one body. The undoped stacks' and crystalline oxides' values were calculated beforehand in the DFT code, with the same PAW files. A threshold shift is the vacuum step of a blank, which is the same stack with a layer of HfO₂, less this stack's.", "check_against_measurements": "This method missed its check: for six elements, differences between mean shifts were 0.32 V off, where 0.25 was allowed and predicting no change gives 0.44. That supports a large change's direction, and not its size. The other quantities are unchecked. No measured shift was compared for Ce.", "limits": "There is no silicon channel, gate metal or fixed charge, and the layer was put at the interface by hand. The potentials have no explicit long-range electrostatics. PET-MAD's energies favour large dipoles more than r²SCAN's do, so it probably exaggerates differences between layers. The slab's free faces can set its gap. The melt's height is fixed by an assumed volume for each oxide, which the added thickness mostly repeats.", "note": "This is one small glass. Its step scatters from glass to glass by 0.6 to 1.2 V, depending on the layer, so only the mean of many is a prediction. A state's shares are as the DFT code divides it among the atoms, and another division would give other shares.", "zero_of_the_shifts": "The blank only adds HfO₂ to HfO₂, which should shift nothing, yet its vacuum step lies 0.26 ± 0.05 V from that of the stack with no layer, for an unknown cause. So the zero of these shifts is unsure by about that much, and those from the blank were mostly more negative than the measured ones.", "threshold_shift_of_all_cells_V": {"mean": -0.373, "standard_error": 0.055, "cells": 120, "mean_from_the_stack_with_no_layer": -0.098}, "r2SCAN": {"vacuum_step_hafnia_less_silica_eV": -1.405, "slab_gap_eV": 1.252, "highest_filled_state_shares": {"O": 0.95, "Si": 0.0, "Hf": 0.05, "Ce": 0.0, "Ta": 0.0}, "lowest_empty_state_shares": {"O": 0.04, "Si": 0.0, "Hf": 0.0, "Ce": 0.96, "Ta": 0.0}, "threshold_shift_V": -0.139, "largest_force_left_eV_per_angstrom": 0.194, "dopants": {"Ce": {"effective_coordination_number": 5.51, "oxygen_bond_angstrom": 2.25, "share_of_its_oxygens_on_Si": 0.6, "share_of_its_oxygens_on_Hf": 0.33}, "Ta": {"effective_coordination_number": 4.7, "oxygen_bond_angstrom": 1.91, "share_of_its_oxygens_on_Si": 0.2, "share_of_its_oxygens_on_Hf": 0.6}}, "Si_O_Si_bridges": 38, "oxygens_on_one_Si": 20, "O_O_bonds": 0}, "structure_from_the_learned_potentials": {"cell_angstrom": [10.5, 10.5, 30.0], "elements": "O Si Si Si O O O Si O O O O O O O Si O O Si Si O O Si O O Si O O Si O Si O Si O Si O O O Si O O O O O Si Si O O O Si O O O O Si O O Si O O O O O Si O Si O Si Si Si O O O O O Hf O Hf O O Hf Hf Hf Hf Hf O O O Hf O O O O Hf O Hf O O O O O O O O O O O O O Hf O Hf Hf O Hf Hf O O O O Hf Hf O O O Hf O O Hf O Hf Hf Hf O O O Hf O O O O Hf O O O O O O O O O O O Ce O Ce O Ta O O Ce O O Ce O Ta Ce O Ce", "tags": "1110101001101010110001001000111010000111111011110110101010000101001110101111211111112121212222212212122212221221222111112111222111222211221221211111111111111111111111111", "positions_angstrom": [[3.279, 7.0, 12.885], [7.759, 8.339, 10.196], [5.73, 7.712, 12.034], [6.634, 8.382, 7.638], [7.148, 3.146, 18.854], [3.826, 2.789, 8.952], [9.29, 8.822, 10.283], [9.465, 2.589, 8.405], [0.504, 2.255, 7.942], [6.747, 5.524, 18.562], [1.396, 8.47, 10.487], [0.215, 10.23, 7.899], [4.683, 8.961, 11.75], [9.564, 5.928, 6.218], [7.142, 8.448, 11.678], [0.152, 10.073, 6.264], [9.513, 5.124, 13.117], [3.829, 0.331, 13.173], [8.408, 1.641, 5.969], [4.251, 2.934, 7.413], [5.741, 6.997, 7.639], [4.145, 0.8, 10.666], [5.97, 5.375, 7.56], [7.142, 5.053, 6.497], [7.34, 4.744, 11.636], [5.689, 0.572, 6.231], [8.088, 7.968, 7.094], [10.138, 7.206, 8.528], [1.809, 3.4, 12.331], [10.47, 6.45, 11.06], [6.753, 5.599, 10.387], [8.391, 1.663, 7.603], [4.204, 2.428, 10.483], [6.766, 9.087, 9.08], [2.854, 0.858, 6.276], [1.548, 0.157, 5.604], [4.211, 0.313, 5.561], [0.96, 0.845, 10.132], [0.023, 7.748, 10.038], [3.353, 4.464, 15.66], [5.49, 6.498, 10.965], [4.76, 2.185, 15.09], [3.212, 3.128, 11.579], [4.683, 4.481, 7.114], [10.359, 1.723, 10.977], [0.147, 7.191, 15.221], [7.789, 6.746, 9.844], [9.165, 2.265, 9.948], [3.076, 2.492, 6.351], [1.134, 1.068, 14.369], [7.921, 4.169, 16.478], [6.43, 4.784, 8.996], [0.629, 3.101, 11.28], [9.149, 4.119, 8.009], [6.823, 4.202, 17.653], [2.651, 0.53, 7.886], [5.672, 4.79, 14.753], [9.586, 7.378, 6.995], [9.504, 0.503, 5.57], [8.792, 3.213, 5.57], [6.974, 1.133, 5.38], [5.709, 2.854, 10.834], [6.045, 9.573, 6.725], [4.863, 0.104, 11.953], [5.433, 1.809, 7.267], [8.686, 4.574, 6.515], [10.471, 8.04, 18.849], [4.793, 3.697, 15.578], [0.286, 5.915, 12.55], [1.196, 0.878, 8.52], [1.539, 2.468, 13.636], [10.424, 8.464, 6.098], [8.43, 2.735, 20.947], [1.507, 5.282, 20.8], [3.049, 5.454, 18.701], [1.438, 6.788, 19.322], [10.193, 1.318, 22.805], [3.234, 4.091, 20.424], [4.876, 10.448, 20.67], [0.219, 8.715, 15.758], [4.774, 1.298, 19.178], [10.286, 4.203, 20.468], [10.105, 9.142, 20.452], [6.776, 9.45, 20.517], [6.693, 5.097, 24.193], [1.424, 7.938, 21.01], [4.944, 9.049, 24.558], [6.691, 0.623, 19.124], [4.944, 7.681, 23.088], [3.212, 8.788, 14.77], [3.189, 3.846, 22.608], [6.693, 6.564, 22.799], [10.196, 3.846, 22.611], [10.192, 5.095, 24.196], [3.191, 1.317, 22.802], [8.523, 1.548, 19.218], [4.94, 3.799, 24.558], [1.446, 9.045, 24.559], [10.299, 0.216, 18.568], [10.192, 6.565, 22.803], [2.898, 2.801, 18.789], [1.445, 3.798, 24.57], [1.442, 0.988, 24.62], [8.443, 0.992, 24.619], [5.02, 5.171, 20.549], [8.439, 6.243, 24.617], [6.7, 3.844, 22.61], [4.944, 0.99, 24.612], [4.931, 7.962, 20.944], [4.943, 2.431, 23.087], [6.7, 9.094, 22.604], [1.391, 1.414, 19.426], [1.442, 7.68, 23.085], [1.442, 6.242, 24.617], [8.444, 7.682, 23.085], [9.773, 10.123, 16.7], [8.522, 1.493, 17.045], [1.341, 6.34, 15.964], [10.282, 2.723, 19.021], [1.497, 2.71, 20.979], [10.193, 10.342, 24.191], [3.121, 9.349, 20.529], [7.999, 3.006, 14.082], [4.907, 0.124, 17.226], [3.195, 6.566, 22.803], [6.695, 10.345, 24.189], [10.195, 9.094, 22.604], [8.374, 8.102, 20.975], [6.964, 4.344, 20.566], [6.35, 8.529, 18.783], [1.442, 2.433, 23.094], [8.445, 2.435, 23.092], [3.192, 10.342, 24.189], [8.448, 3.8, 24.569], [0.344, 5.198, 18.55], [8.636, 5.294, 20.61], [3.192, 5.094, 24.194], [6.696, 1.316, 22.8], [8.603, 0.045, 20.553], [4.945, 6.242, 24.62], [8.446, 9.048, 24.561], [4.071, 0.289, 15.19], [3.192, 9.094, 22.602], [6.352, 0.617, 12.226], [9.41, 1.249, 12.157], [5.807, 9.664, 15.062], [0.04, 3.629, 15.792], [5.227, 7.51, 16.678], [0.56, 7.219, 13.565], [4.812, 2.633, 20.757], [1.6, 4.957, 12.7], [8.035, 9.312, 16.775], [1.082, 10.384, 13.284], [4.937, 6.82, 19.006], [9.114, 6.644, 15.269], [1.645, 4.381, 17.065], [3.055, 8.046, 18.983], [8.976, 2.715, 15.651], [5.376, 3.695, 17.131], [2.14, 0.85, 15.619], [7.68, 5.548, 14.052], [5.934, 7.143, 13.536], [1.289, 10.441, 20.777], [3.947, 6.818, 14.814], [10.123, 1.054, 15.133], [6.139, 9.193, 16.825], [7.477, 2.39, 11.9], [3.03, 0.284, 19.019], [2.273, 8.826, 12.517]]}, "structure_after_r2SCAN": {"cell_angstrom": [10.5, 10.5, 30.0], "elements": "O Si Si Si O O O Si O O O O O O O Si O O Si Si O O Si O O Si O O Si O Si O Si O Si O O O Si O O O O O Si Si O O O Si O O O O Si O O Si O O O O O Si O Si O Si Si Si O O O O O Hf O Hf O O Hf Hf Hf Hf Hf O O O Hf O O O O Hf O Hf O O O O O O O O O O O O O Hf O Hf Hf O Hf Hf O O O O Hf Hf O O O Hf O O Hf O Hf Hf Hf O O O Hf O O O O Hf O O O O O O O O O O O Ce O Ce O Ta O O Ce O O Ce O Ta Ce O Ce", "tags": "1110101001101010110001001000111010000111111011110110101010000101001110101111211111112121212222212212122212221221222111112111222111222211221221211111111111111111111111111", "positions_angstrom": [[3.259, 7.054, 12.865], [7.744, 8.335, 10.198], [5.68, 7.719, 12.003], [6.634, 8.382, 7.638], [6.982, 3.423, 18.721], [3.826, 2.789, 8.952], [9.276, 8.814, 10.298], [9.465, 2.589, 8.405], [0.504, 2.255, 7.942], [6.342, 5.702, 18.222], [1.375, 8.463, 10.459], [0.215, 10.23, 7.899], [4.658, 8.974, 11.697], [9.564, 5.928, 6.218], [7.118, 8.422, 11.678], [0.152, 10.073, 6.264], [9.486, 5.138, 13.098], [3.766, 0.373, 13.06], [8.408, 1.641, 5.969], [4.251, 2.934, 7.413], [5.741, 6.997, 7.639], [4.149, 0.804, 10.59], [5.97, 5.375, 7.56], [7.142, 5.053, 6.497], [7.275, 4.798, 11.664], [5.689, 0.572, 6.231], [8.088, 7.968, 7.094], [10.138, 7.206, 8.528], [1.785, 3.418, 12.318], [10.448, 6.417, 10.998], [6.716, 5.618, 10.378], [8.391, 1.663, 7.603], [4.186, 2.435, 10.478], [6.766, 9.087, 9.08], [2.854, 0.858, 6.276], [1.548, 0.157, 5.604], [4.211, 0.313, 5.561], [0.956, 0.842, 10.135], [0.004, 7.743, 10.022], [3.176, 4.613, 15.666], [5.44, 6.517, 10.922], [4.467, 2.335, 14.853], [3.194, 3.114, 11.585], [4.683, 4.481, 7.114], [10.359, 1.727, 10.976], [0.025, 7.378, 15.043], [7.772, 6.745, 9.842], [9.163, 2.26, 9.945], [3.076, 2.492, 6.351], [1.018, 1.106, 14.328], [7.74, 4.277, 16.303], [6.43, 4.784, 8.996], [0.617, 3.116, 11.252], [9.149, 4.119, 8.009], [6.593, 4.336, 17.428], [2.651, 0.53, 7.886], [5.516, 4.898, 14.81], [9.586, 7.378, 6.995], [9.504, 0.503, 5.57], [8.792, 3.213, 5.57], [6.974, 1.133, 5.38], [5.691, 2.873, 10.822], [6.045, 9.573, 6.725], [4.842, 0.112, 11.888], [5.433, 1.809, 7.267], [8.686, 4.574, 6.515], [10.401, 8.747, 18.452], [4.559, 3.775, 15.497], [0.252, 5.918, 12.496], [1.196, 0.878, 8.52], [1.464, 2.521, 13.634], [10.424, 8.464, 6.098], [8.317, 3.239, 20.781], [1.333, 5.81, 20.598], [2.869, 6.002, 18.538], [1.293, 7.332, 19.096], [10.06, 1.844, 22.619], [3.038, 4.627, 20.25], [4.821, 10.966, 20.469], [0.091, 8.902, 15.544], [4.811, 1.765, 18.926], [10.058, 4.748, 20.274], [10.007, 9.715, 20.297], [6.669, 9.869, 20.337], [6.56, 5.623, 24.007], [1.217, 8.437, 20.781], [4.811, 9.575, 24.372], [6.657, 0.928, 18.903], [4.811, 8.207, 22.901], [3.119, 8.892, 14.68], [3.056, 4.372, 22.422], [6.56, 7.091, 22.613], [10.063, 4.372, 22.424], [10.059, 5.621, 24.01], [3.058, 1.843, 22.616], [8.445, 1.96, 19.117], [4.807, 4.326, 24.372], [1.312, 9.572, 24.373], [10.174, 0.722, 18.601], [10.059, 7.091, 22.617], [2.565, 3.435, 18.569], [1.312, 4.325, 24.384], [1.309, 1.514, 24.434], [8.31, 1.518, 24.433], [4.831, 5.7, 20.436], [8.306, 6.77, 24.431], [6.567, 4.37, 22.424], [4.811, 1.516, 24.426], [4.802, 8.49, 20.768], [4.81, 2.957, 22.9], [6.567, 9.62, 22.418], [1.272, 1.93, 19.307], [1.309, 8.206, 22.899], [1.309, 6.768, 24.431], [8.31, 8.208, 22.899], [9.794, 10.124, 16.817], [8.408, 1.654, 16.991], [1.212, 6.579, 15.847], [10.146, 3.252, 18.845], [1.371, 3.234, 20.823], [10.06, 10.868, 24.004], [3.059, 9.903, 20.34], [7.862, 3.058, 13.994], [4.843, 0.382, 17.065], [3.062, 7.092, 22.617], [6.562, 10.872, 24.003], [10.062, 9.621, 22.417], [8.319, 8.584, 20.761], [6.711, 4.737, 20.347], [6.292, 8.848, 18.637], [1.309, 2.959, 22.908], [8.312, 2.961, 22.906], [3.059, 10.868, 24.003], [8.315, 4.326, 24.383], [0.099, 5.791, 18.422], [8.348, 5.757, 20.323], [3.059, 5.62, 24.008], [6.564, 1.842, 22.614], [8.463, 0.55, 20.534], [4.812, 6.768, 24.434], [8.313, 9.575, 24.374], [3.938, 0.394, 15.077], [3.059, 9.62, 22.416], [6.332, 0.608, 12.166], [9.396, 1.276, 12.157], [5.751, 9.868, 14.905], [-0.124, 3.763, 15.765], [5.137, 7.826, 16.568], [0.492, 7.287, 13.428], [4.717, 3.166, 20.454], [1.58, 4.985, 12.665], [8.013, 9.482, 16.652], [1.016, 10.459, 13.202], [4.781, 7.268, 18.846], [9.005, 6.798, 15.11], [1.391, 4.724, 17.026], [2.923, 8.594, 18.801], [8.888, 2.746, 15.554], [5.204, 3.549, 17.028], [2.018, 0.849, 15.577], [7.607, 5.566, 14.001], [5.886, 7.152, 13.507], [1.243, 10.954, 20.659], [3.886, 6.91, 14.779], [10.033, 1.141, 15.102], [6.117, 9.479, 16.675], [7.46, 2.385, 11.862], [2.975, 0.907, 18.869], [2.235, 8.905, 12.445]]}, "run_times": ["melt and quench of 2 cells with the learned potential PET-MAD, 64 runs (169 atoms): 2,068 to 5,326 s each on 4 vCPUs (AMD EPYC, Intel Xeon).", "r²SCAN relaxation, 127 runs (169 atoms): 461 to 5,617 s each on 16 vCPUs (AMD EPYC, Intel Xeon).", "HSE06 single point, 4 runs (169 atoms): 771 to 1,297 s each on 16 vCPUs (AMD EPYC, Intel Xeon)."]}